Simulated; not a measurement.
{"formula": "Ni8Ge2Si", "space_group": "C2/m", "property": "orbital make-up of the electronic states", "method": {"name": "r²SCAN, with Löwdin's projections of the states", "program": "our DFT code", "known_error": "In our tests on 61 crystals, our DFT code and VASP agreed within 0.05 eV on a centre and 1 point on a share nine times in ten, but another choice of orbitals often changes a share by 10 to 60% of itself, and typically moves a centre by 0.1 eV, or by 0.3 for an early metal's d and 0.7 for a metal's p."}, "notes": ["Our DFT code projects the states on free atoms' orbitals, made orthogonal by Löwdin's method, and our own script averages over energy, so counts and shares are approximate.", "A shell's centre is the mean energy of the middle 80% of its filled states, over all its element's atoms, and its marks are the means around their 10% and 90% points. Its count includes its share of the bonds, so a formally empty shell has one too.", "Energies are from the Fermi level, and states are counted down to −12 eV, or −17 for Ge 4s, Ge 4p and Si 3p. A shell may have gaps between its marks, so its centre is a mean and needn't be a level. Weight in a distant band can pull a mark far out, and the centre too.", "Densities of states are of both spins, and are converged to about 5%, except beside narrow peaks and in dips. Those at the Fermi level are averaged over about 0.1 eV, so beside a steep edge they take in its tail.", "The rest of the states lies in shells that aren't named, such as most elements' outer s, or in no orbital, as between the atoms. Most metals' empty p shells aren't projected on, so their neighbours' counts and shares take in part of that weight."], "values": {"filled_shells": {"Ni 3d": {"electrons_per_atom": 8.9, "centre_eV": -1.99, "lower_mark_eV": -4.0, "upper_mark_eV": -0.6}, "Ge 4s": {"electrons_per_atom": 1.5, "centre_eV": -9.94, "lower_mark_eV": -11.9, "upper_mark_eV": -4.7}, "Ge 4p": {"electrons_per_atom": 3.1, "centre_eV": -4.69, "lower_mark_eV": -7.3, "upper_mark_eV": -1.8}, "Si 3p": {"electrons_per_atom": 3.1, "centre_eV": -4.84, "lower_mark_eV": -6.8, "upper_mark_eV": -2.0}}, "states_at_the_fermi_level_per_eV_per_atom": 0.66, "mean_states_per_eV_per_atom_in_ranges_from_the_fermi_level": {"−1.5 to 0 eV": 1.8, "−0.3 to 0 eV": 0.89, "0 to 0.3 eV": 0.55, "0 to 1.5 eV": 0.38}, "shares_at_the_fermi_level_percent": {"Ni 3d": 78, "Ge 4p": 8, "Si 3p": 4, "Ge 4s": 2, "the rest": 8}, "states_at_the_fermi_level_per_eV_per_atom_of_its_element": {"Ni 3d": 0.7, "Ge 4s": 0.086, "Ge 4p": 0.29, "Si 3p": 0.28}}, "structure": {"cell": {"a": 12.792, "b": 3.682, "c": 5.487, "beta": 108.06}, "sites": [["Ni", "4i", 0.0896, 0, 0.4508], ["Ni", "4i", 0.1695, 0, 0.9287], ["Ni", "4i", 0.3384, 0, 0.7739], ["Ni", "4i", 0.4693, 0, 0.239], ["Ge", "4i", 0.3004, 0, 0.3293], ["Si", "2a", 0, 0, 0]], "relaxed_in": "r²SCAN", "starting_structure": "a calculated one from the Alexandria database"}, "ground_state": {"method": "r²SCAN", "program": "our DFT code", "energy_above_hull_meV_per_atom": 76, "magnetic_order": "none"}, "notes_on_the_results": {"notes": ["Within 1.5 eV of the Fermi level the density of states, per eV and atom and averaged over about 0.1 eV, is highest (2.71) at −1.25 eV. Within 1.5 eV of the Fermi level it is lowest (0.29) at +1.20 eV.", "The remaining notes are on the crystal's structure and ground state.", "Another structure of this formula, one from Alexandria in space group Immm, lies 29 meV per atom below the crystal."]}, "run_times": {"this_property": ["Our DFT code, r²SCAN single point with density of states (11 atoms, 700 k-points, 4,693-point k-mesh for the density of states): 2.5 min on 16 vCPUs (Intel Xeon)."]}}